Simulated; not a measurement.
{"formula": "GaSiS3", "space_group": "P-31m", "property": "electronic permittivity and Born charges", "method": {"name": "HSE06 perturbation theory, with the ions held, on the structure from r²SCAN+rVV10", "program": "dft", "known_error": "In our tests of HSE06 on 19 crystals without moments, the electronic permittivity was typically 2% from the measured one, and at worst 35% too low."}, "notes": ["The indices and the reflectance, at normal incidence, hold well below the gap and above the vibrations, and the polarisability is by Clausius and Mossotti's relation. A single permittivity is a mean over directions, and the single index and the reflectance follow from the mean electronic permittivity. The principal indices are listed lowest first, and the birefringence is their spread.", "Tensors have x along a and y in the plane of a and b, and a Born tensor is that of the atom at its site's listed position, with a row for each direction of the field.", "The structure's stability wasn't tested in HSE06.", "The remaining notes are on the crystal's structure and ground state.", "The gap in r²SCAN+rVV10 is typically 20 to 30% too narrow, by our tests."], "values": {"electronic_permittivity": 6.46, "refractive_index": 2.54, "principal_refractive_indices": [2.112, 2.733, 2.733], "birefringence": 0.621, "reflectance_below_the_gap": 0.19, "electronic_polarisability_Å3_per_formula_unit": 15.4, "electronic_permittivity_tensor": [[7.47, 0, 0], [0, 7.47, 0], [0, 0, 4.46]], "born_charges_e": [{"site": "Ga", "mean": 3.36, "tensor": [[4.12, 0, 0], [0, 4.12, 0], [0, 0, 1.84]]}, {"site": "Si", "mean": 2.06, "tensor": [[2.75, 0, 0], [0, 2.75, 0], [0, 0, 0.68]]}, {"site": "S", "mean": -1.81, "tensor": [[-2.71, 0, 0.38], [0, -1.87, 0], [0.22, 0, -0.84]]}]}, "structure": {"cell": {"a": 5.981, "c": 6.436}, "sites": [["Ga", "2c", "1/3", "2/3", 0], ["Si", "2e", 0, 0, 0.173], ["S", "6k", 0.3483, 0, 0.2448]], "relaxed_in": "r²SCAN+rVV10", "starting_structure": "a guess, made by putting other elements into a structure that a learned potential had relaxed, and scaling its cell"}, "ground_state": {"method": "r²SCAN+rVV10", "program": "dft", "energy_above_hull_meV_per_atom": 107, "magnetic_order": "none"}, "run_times": {"this_property": ["HSE06 single point (10 atoms, 3×3×3 k-mesh): 8 s on 16 vCPUs (AMD EPYC).", "HSE06 DFPT permittivity and Born charges with their ground state (10 atoms, 3×3×3 k-mesh, further k-points of its own for the field's response): 35 s on 16 vCPUs (Intel Xeon).", "Together these used 11 vCPU-minutes."]}}